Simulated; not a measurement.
{"title": "H* + H* → H₂(g), at neighbouring atoms of two dimers in one row (Ge–H and Ge–H) on H-covered Ge(001)-2×1, with one Sn atom as the first atom's partner in its dimer", "sort": "recombinative desorption", "process": "epitaxy on Ge from the vapour, or its doping, pretreatment or contamination", "equation": "H* + H* → H₂(g)", "surface": "H-covered Ge(001)-2×1, with one Sn atom as the first atom's partner in its dimer: rows of dimers, eight to a cell. Each dangling bond bears H. The site is neighbouring atoms of two dimers in one row (Ge and Ge), which each bear H. In the equation, * marks a group on the surface.", "series": [{"series": "recombinative desorption, as a guest atom changes (reaction: H* + H* → H₂(g); crystal: Ge; face: (001)-2×1; cover of the other sites: H; at neighbouring atoms of two dimers in one row (Ge–H and Ge–H))", "what_changes": "a guest atom", "here": "with one Sn atom as the first atom's partner in its dimer"}, {"series": "recombinative desorption, as the crystal changes (reaction: H* + H* → H₂(g); face: (001)-2×1; cover of the other sites: H; site: neighbouring atoms of two dimers in one row; a guest atom: with one Sn atom as the first atom's partner in its dimer)", "what_changes": "the crystal", "here": "Ge, at neighbouring atoms of two dimers in one row (Ge–H and Ge–H)"}, {"series": "recombinative desorption, as the cover of the other sites changes (reaction: H* + H* → H₂(g); crystal: Ge; face: (001)-2×1; a guest atom: with one Sn atom as the first atom's partner in its dimer; at neighbouring atoms of two dimers in one row (Ge–H and Ge–H))", "what_changes": "the cover of the other sites", "here": "H"}, {"series": "recombinative desorption, as the reaction changes (crystal: Ge; face: (001)-2×1; cover of the other sites: H; site: neighbouring atoms of two dimers in one row; a guest atom: with one Sn atom as the first atom's partner in its dimer)", "what_changes": "the reaction", "here": "H* + H* → H₂(g), at neighbouring atoms of two dimers in one row (Ge–H and Ge–H)"}], "method": {"slab": "The slab has 7 atomic layers, and was built at the bulk's r²SCAN+rVV10 lattice constants. Its lowest two layers are held, as is the underside's ending of H. The top's reconstruction and cover were chosen, and weren't tested against others. For this record DFT relaxed all but the 64 held atoms of the slab's 160 (SnGe₁₁₁H₄₈), in a periodic cell of 16.00 by 16.00 Å at 90° (2.56 nm²) that is 25 Å high.", "dft": "Plane-wave PAW DFT in our DFT code, with a cutoff of 510 eV (around which the plane waves fade out), the single k-point (0.25, 0.25), Gaussian smearing of 0.02 eV and a dipole correction. Each gas is one molecule in a box, at the same cutoff. Structures were converged on r²SCAN+rVV10's own forces, to 0.03 eV/Å unless a doubt says otherwise, by our optimiser, in which a learned potential only chooses the next point. Each energy is then a single point with a search for lower electronic states, magnetic ones included. The values in HSE06-D3(BJ), rev-vdW-DF2 and RPBE are such single points on r²SCAN+rVV10's structures, and not those methods' own minima or saddles. RPBE has no dispersion term, so can put a state that dispersion binds, as it does a large adsorbed molecule, far too high.", "search": "Paths were searched with the potential PET-MAD (PET-MAD-S 1.6, learned from r²SCAN without spin), with D3(BJ) added. From 1 choice of reacting atoms it relaxed 95 poses with the bonds half made, tried to climb from 1 of them to saddles, and drove the bonds from 10 other starts, and found 11 paths, repeats included. One of the lowest paths was then tried in DFT. Each saddle has a negative curvature in DFT, and was followed down on both sides. A lower path, or another reaction altogether, may exist.", "zero_point_terms": "They are harmonic, from the vibrations of 11 atoms at and around the reacting bonds, with all the others held. Each is for r²SCAN+rVV10's own states, and needn't suit a method whose value is between others."}, "known_errors": ["This sort of step missed our check against measurements. Against 6 measured barriers to the desorption of H₂ from Si, Ge and diamond, and of HCl and HBr from Ge, with zero-point terms added and the lowest of our mechanisms for each, r²SCAN+rVV10 was off by 0.33 eV on average (15% of their mean size), and too high in 4. On the same structures the error was 0.34 eV (15%) in HSE06-D3(BJ), 0.43 eV (19%) in rev-vdW-DF2, 0.49 eV (21%) in RPBE. Of 8 differences over 0.3 eV between those cases, r²SCAN+rVV10 had the right sign in 8, and was off by 0.63 eV (39%) on average. Most of the references rest on desorption peaks with an assumed prefactor, and are uncertain by about 15%. The largest misses, on diamond, are each for one mechanism. ", "In 94 random steps of this kind, a second search with two to four times the tries found a path more than 0.1 eV lower, or one with no barrier, in 6, where barriers averaged 1.0 eV. Six slower ones hadn't ended, and neither search can find a mechanism that wasn't among its routes.", "On our structures, mostly of non-metals, VASP's single points repeated 133 of r²SCAN+rVV10's barriers to 0.008 eV on average (1% of their mean size), and 159 reaction energies to 0.012 eV (1%). A finer k-mesh moved such values by under 0.01 eV on average (under 1%), and by 0.17 eV at most.", "Energies are electronic ones, extrapolated to no smearing, with no zero-point, thermal or entropy terms and no spin–orbit coupling. They hold for this slab and coverage, and the slab's size wasn't varied for this case."], "reacting_bonds": {"site_and_mechanism": "the two groups join and leave", "bonds_to_form": ["H159–H160"], "bonds_to_break": ["Ge11–H159", "Ge15–H160"]}, "outcome": "One saddle was found on the path.", "values": [{"quantity": "barrier", "definition": "The energy of the saddle less that of the surface before the step.", "eV": {"r²SCAN+rVV10": 1.67, "HSE06-D3(BJ)": 1.75, "rev-vdW-DF2": 1.36, "RPBE": 1.42}, "agreement": "The slab's 3 methods with dispersion span 0.39 eV, or 23% of r²SCAN+rVV10's value.", "zero_point_term_to_add_eV": {"r²SCAN+rVV10": -0.09}}, {"quantity": "reverse barrier", "definition": "The energy of the saddle less that of the path's end.", "eV": {"r²SCAN+rVV10": 0.15, "HSE06-D3(BJ)": 0.24, "rev-vdW-DF2": 0.3, "RPBE": 0.38}, "agreement": "The slab's 3 methods with dispersion span 0.15 eV, or 100% of r²SCAN+rVV10's value.", "zero_point_term_to_add_eV": {"r²SCAN+rVV10": -0.01}}, {"quantity": "reaction energy", "definition": "The energy of the products apart less that of the surface before the step. It's negative where the step releases energy. The surface after is the lowest of 3 relaxed forms.", "eV": {"r²SCAN+rVV10": 1.59, "HSE06-D3(BJ)": 1.61, "rev-vdW-DF2": 1.12, "RPBE": 1.01}, "agreement": "The slab's 3 methods with dispersion agree on the sign, and span 0.49 eV, or 31% of r²SCAN+rVV10's value. RPBE, without dispersion, has the same sign as r²SCAN+rVV10.", "zero_point_term_to_add_eV": {"r²SCAN+rVV10": -0.14}}, {"quantity": "reaction energy before anything leaves", "definition": "The energy of the path's end less that of the surface before the step.", "eV": {"r²SCAN+rVV10": 1.52, "HSE06-D3(BJ)": 1.5, "rev-vdW-DF2": 1.06, "RPBE": 1.04}, "agreement": "The slab's 3 methods with dispersion agree on the sign, and span 0.46 eV, or 30% of r²SCAN+rVV10's value. RPBE, without dispersion, has the same sign as r²SCAN+rVV10.", "zero_point_term_to_add_eV": {"r²SCAN+rVV10": -0.08}}, {"quantity": "desorption energy of what leaves", "definition": "The energy of the products apart less that of the path's end. It includes the surface's relaxation afterwards, and no barrier to it was searched for.", "eV": {"r²SCAN+rVV10": 0.07, "HSE06-D3(BJ)": 0.1, "rev-vdW-DF2": 0.06, "RPBE": -0.03}, "agreement": "The slab's 3 methods with dispersion agree on the sign, and span 0.04 eV.", "zero_point_term_to_add_eV": {"r²SCAN+rVV10": -0.05}}], "rate_constants": {"about": "log₁₀ of rates in s⁻¹ over one saddle at one site, by harmonic transition-state theory. Each takes its method's energies, and r²SCAN+rVV10's quantum vibrations of the atoms that the zero-point terms cover, with those under 50 cm⁻¹ raised to that. The spread is that of the methods with dispersion. It isn't the whole error, since tunnelling, other paths, anharmonic motion and the other atoms' entropy are left out. None is given where a barrier is too low for the theory, or from a molecule that the method binds by under 3kT. They haven't been checked against measurements, and aren't rates of growth or etching.", "tables": [{"of": "From the surface before the step over the saddle.", "rates": [{"celsius": 300, "log10_per_second": {"r²SCAN+rVV10": -0.9, "HSE06-D3(BJ)": -1.6, "rev-vdW-DF2": 1.9, "RPBE": 1.3}, "spread_in_decades": 3.5}, {"celsius": 400, "log10_per_second": {"r²SCAN+rVV10": 1.2, "HSE06-D3(BJ)": 0.6, "rev-vdW-DF2": 3.6, "RPBE": 3.1}, "spread_in_decades": 3.0}, {"celsius": 500, "log10_per_second": {"r²SCAN+rVV10": 2.7, "HSE06-D3(BJ)": 2.3, "rev-vdW-DF2": 4.8, "RPBE": 4.4}, "spread_in_decades": 2.5}]}]}, "states": {"about": "All of these are r²SCAN+rVV10's, unless a key names another method. An atom's number is its place in the cell, and a bonded neighbour is any atom within about 1.3 times the sum of the covalent radii, which at a saddle can be a mere contact. Energies count from the surface before the step, with any arriving gas far away. An imaginary wavenumber is from DFT's curvature along a direction that the optimiser's model gave, so its size is a lower limit. Stiff vibrations are the harmonic ones above 1300 cm⁻¹, of the atoms around the reacting bonds alone. Bader's charges are left out where their basins were doubtful, and on a slab with covalent bonds between like atoms, where their signs can mislead. Löwdin's are on another scale, and are too positive by the electrons that their orbitals miss, as their mean shows. A slab's gap and edges are those of the whole thin slab at its k-points, surface states and underside included, so they aren't the material's own. Those points omit Γ, so they can overstate even the slab's gap, and serve only to compare states. Where a molecule has no bound empty level, its LUMO is a state of its box. The dipole is the whole cell's, and is positive where its positive end is on top.", "in_order": [{"state": "the surface before the step", "is": "a minimum", "energy_eV": 0.0, "lengths_Å": {"H159–H160": 4.03, "Ge11–H159": 1.54, "Ge15–H160": 1.54}, "stiff_vibrations_per_cm": [1851, 2047, 2051, 2055], "bonded_neighbours_Å": {"Ge11": "H159 1.54, Ge23 2.45, Ge27 2.45, Sn12 2.67", "Ge15": "H160 1.54, Ge31 2.45, Ge27 2.45, Ge16 2.50", "H159": "Ge11 1.54", "H160": "Ge15 1.54"}, "loewdin_charges_e": {"Ge11": 0.03, "Ge15": 0.09, "H159": -0.01, "H160": -0.02, "mean of all atoms": 0.03}, "gap_eV": {"r²SCAN+rVV10": 1.78, "HSE06-D3(BJ)": 2.17}, "band_edges_from_the_vacuum_eV": {"r²SCAN+rVV10": {"highest_filled": -5.12, "lowest_empty": -3.34}, "HSE06-D3(BJ)": {"highest_filled": -5.29, "lowest_empty": -3.12}}, "dipole_e_Å": 0.19}, {"state": "the path's start", "is": "a minimum", "energy_eV": 0.0, "lengths_Å": {"H159–H160": 4.02, "Ge11–H159": 1.54, "Ge15–H160": 1.54}}, {"state": "the saddle", "is": "a saddle", "energy_eV": 1.67, "lengths_Å": {"H159–H160": 0.94, "Ge11–H159": 1.94, "Ge15–H160": 1.94}, "angles_deg": {"Ge11–H159–H160": 134, "Ge15–H160–H159": 135}, "imaginary_wavenumber_per_cm": 183, "stiff_vibrations_per_cm": [1574, 1846, 2048], "bonded_neighbours_Å": {"Ge11": "H159 1.94, Ge27 2.43, Ge23 2.52, Sn12 2.69", "Ge15": "H160 1.94, Ge27 2.43, Ge31 2.51, Ge16 2.52", "H159": "H160 0.94, Ge11 1.94", "H160": "H159 0.94, Ge15 1.94"}, "loewdin_charges_e": {"Ge11": -0.05, "Ge15": 0.04, "H159": 0.02, "H160": 0.01, "mean of all atoms": 0.03}, "gap_eV": {"r²SCAN+rVV10": 1.24, "HSE06-D3(BJ)": 1.57}, "dipole_e_Å": 0.15}, {"state": "the path's end", "is": "a minimum", "energy_eV": 1.52, "lengths_Å": {"H159–H160": 0.75, "Ge11–H159": 3.08, "Ge15–H160": 3.1}, "stiff_vibrations_per_cm": [1823, 2052, 4326], "bonded_neighbours_Å": {"Ge11": "Ge27 2.50, Ge23 2.51, Sn12 2.75", "Ge15": "Ge27 2.42, Ge31 2.43, Ge16 2.51", "H159": "H160 0.75", "H160": "H159 0.75"}, "loewdin_charges_e": {"Ge11": -0.16, "Ge15": 0.18, "H159": 0.04, "H160": 0.03, "mean of all atoms": 0.03}, "gap_eV": {"r²SCAN+rVV10": 0.95, "HSE06-D3(BJ)": 1.3}, "dipole_e_Å": 0.13}, {"state": "the surface after the step", "is": "a minimum", "stiff_vibrations_per_cm": [1821, 2050], "bonded_neighbours_Å": {"Ge11": "Ge27 2.50, Ge23 2.52, Sn12 2.75", "Ge15": "Ge27 2.42, Ge31 2.43, Ge16 2.51"}, "loewdin_charges_e": {"Ge11": -0.15, "Ge15": 0.18, "mean of all atoms": 0.03}, "gap_eV": {"r²SCAN+rVV10": 0.89, "HSE06-D3(BJ)": 1.24}, "band_edges_from_the_vacuum_eV": {"r²SCAN+rVV10": {"highest_filled": -5.1, "lowest_empty": -4.21}, "HSE06-D3(BJ)": {"highest_filled": -5.24, "lowest_empty": -4.01}}, "dipole_e_Å": 0.12}, {"state": "the leaving gas", "is": "a molecule of H₂", "lengths_Å": {"H159–H160": 0.74}, "stiff_vibrations_per_cm": [4431], "bonded_neighbours_Å": {"H159": "H160 0.74", "H160": "H159 0.74"}, "loewdin_charges_e": {"H159": 0.04, "H160": 0.04, "mean of all atoms": 0.04}, "homo_lumo_gap_eV": {"r²SCAN+rVV10": 10.91, "HSE06-D3(BJ)": 11.49}}]}, "structures": {"about": "Positions in Å of the reacting groups and the atoms that hold them, with the vacuum along +z. The slab is periodic in its plane, so two bonded atoms may be printed a cell apart. The minima and saddles are r²SCAN+rVV10's.", "the path's start": "Ge11 8.61 8.00 15.39; Sn12 11.27 8.00 15.54; Ge15 8.75 12.01 15.33; Ge16 11.25 12.05 15.33; Ge23 8.10 6.00 14.08; Ge27 8.11 10.00 14.08; Ge31 8.12 14.00 14.07; H159 7.92 8.00 16.77; H160 8.22 12.01 16.78", "the saddle": "Ge11 8.58 8.19 15.43; Sn12 11.27 8.04 15.52; Ge15 8.74 11.83 15.32; Ge16 11.25 12.01 15.32; Ge23 8.07 6.05 14.19; Ge27 8.15 9.98 13.86; Ge31 8.09 13.96 14.16; H159 8.26 9.59 16.73; H160 8.32 10.53 16.70", "the path's end": "Ge11 8.39 7.95 15.82; Sn12 11.12 7.98 15.60; Ge15 8.84 11.91 14.93; Ge16 11.32 12.02 15.27; Ge23 8.13 6.09 14.14; Ge27 8.06 9.76 14.13; Ge31 8.09 14.03 14.03; H159 8.41 10.37 17.72; H160 8.56 11.07 17.91"}, "run_times": ["relaxations with the learned potential PET-MAD and D3(BJ) (160 atoms): 33 s on 8 vCPUs (AMD EPYC).", "search for the step's paths with the learned potential PET-MAD and D3(BJ) (160 atoms): 1,003 s on 16 vCPUs (AMD EPYC).", "r²SCAN+rVV10 relaxation in our DFT code, with the learned potential PET-MAD choosing the steps, 7 runs (158 to 160 atoms): 140 to 444 s each on 16 vCPUs (AMD EPYC, Intel Xeon).", "r²SCAN+rVV10 single point in our DFT code, with a search for lower electronic states, 9 runs (158 to 160 atoms): 380 to 2,188 s each on 16 vCPUs (AMD EPYC, Intel Xeon, Intel Xeon 6975P-C).", "r²SCAN+rVV10 search for saddles and their ends in our DFT code, with the learned potential PET-MAD choosing the steps (160 atoms): 4,066 s on 16 vCPUs (Intel Xeon).", "r²SCAN+rVV10 relaxation of a molecule in our DFT code, with the learned potential PET-MAD choosing the steps (2 atoms): 13 s on 8 vCPUs (AMD EPYC).", "r²SCAN+rVV10 single point of a molecule in our DFT code, with a search for lower electronic states (2 atoms): 25 s on 8 vCPUs (Intel Xeon).", "rev-vdW-DF2 single point of a molecule in our DFT code, with a search for lower electronic states (2 atoms): 27 s on 8 vCPUs (Intel Xeon).", "RPBE single point of a molecule in our DFT code, with a search for lower electronic states (2 atoms): 15 s on 8 vCPUs (Intel Xeon).", "HSE06-D3(BJ) single point of a molecule in our DFT code, with a search for lower electronic states (2 atoms): 31 s on 8 vCPUs (Intel Xeon).", "rev-vdW-DF2 single point in our DFT code, with a search for lower electronic states (160 atoms): 170 s on 16 vCPUs (AMD EPYC).", "RPBE single point in our DFT code, with a search for lower electronic states (160 atoms): 205 s on 16 vCPUs (Intel Xeon).", "HSE06-D3(BJ) single point in our DFT code, with a search for lower electronic states (160 atoms): 38 s on one H100.", "rev-vdW-DF2 single points on 3 structures in our DFT code, with a search for lower electronic states (160 atoms): 575 s on 16 vCPUs (AMD EPYC).", "RPBE single points on 3 structures in our DFT code, with a search for lower electronic states (160 atoms): 717 s on 16 vCPUs (Intel Xeon).", "HSE06-D3(BJ) single points on 3 structures in our DFT code, with a search for lower electronic states (160 atoms): 111 s on one H100.", "r²SCAN+rVV10 force constants by finite differences in our DFT code, 4 runs (158 to 160 atoms): 1,137 to 3,653 s each on 16 vCPUs (AMD EPYC, Intel Xeon).", "r²SCAN+rVV10 force constants by finite differences in our DFT code (2 atoms): 62 s on 8 vCPUs (Intel Xeon)."]}